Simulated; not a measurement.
{"material": "Rh3In2S2", "space_group": "R-3m (166)", "method": "Plane-wave PAW DFT in our DFT code, on a perfect, fully ordered crystal, which may really be disordered, or stable only at another pressure or temperature. The main method, r²SCAN, relaxed it at 0 K within its space group, and searched its primitive cell for a lower electronic or magnetic state. Its Fermi surface is in r²SCAN, PBEsol, LAK (the meta-GGA of Lebeda, Aschebrock and Kümmel), HSE06 and r²SCAN with spin–orbit coupling, all from that structure and any moments, with no further search. Spin–orbit coupling is left out unless it's named. The interpolated bands were cut into sheets at a row of energies, for a thermal mean at 295 K, and Chambers's formula was summed over the electrons' semiclassical orbits on them, without magnetic breakdown. Except in any section on phonons, the scattering isn't calculated. Every state is assumed to have either the same mean free path λ or the same relaxation time, whose size then cancels from the weak-field Hall coefficient.", "definitions": "The Hall tensor R is that of E = (R B) × J, and is negative for electrons. Its mean is a third of its trace. The Hall density is 1/|eR|, from that mean, and counts the carriers only for a single round pocket. ρλ is the resistivity times an equal path, and its mean is that of the mean conductivity. The Hall mobility is the size of the mean R over the mean resistivity, so in an anisotropic metal it mixes directions. It's left out where the anisotropy is extreme, or puts it above the mobility for every choice of axes. The ballistic conductance is per area of the named plane. x lies along a, y in the plane of a and b, and z at right angles to both.", "tests": "Our tests, as shares of a Hall tensor's largest component (or of 0.5e-10 m³/C, if that is more), for assumed scattering: in the main method, finer meshes and sheets moved about 4,000 metals' tensors at 0 K by a median 0.3%, about one in 100 by over 10%, and the worst by 56%. Our own sum over the triangles stands in for the orbits where the usual sheets failed, where ρλ differs over tenfold between directions, or where the tensors at 0 and 295 K lie very far apart. In PBEsol, VASP with BoltzTraP2 repeated 131 cells of up to 8 atoms within a median 2.5% for equal paths and 5% for equal times, though a tenth were over about 20% off, and the worst 73%. The finer settings moved the mean transverse magnetoresistance at 100 T nm by a median 0.3% of itself and up to 20%, where it's over 0.001%. HSE06's k-mesh is twice as coarse as the others', and neither it nor the phonons' meshes were tested.", "lab_check": "Our Hall coefficients missed their lab check, which was fixed beforehand for equal paths. In 15 nonmagnetic compounds at room temperature, two of them silicides and none an aluminide, the main method's differed from the measured ones by a median 59%, with one sign wrong, and 5 of 14 elements' signs were wrong too. For equal times the compounds' differed by 57%, with no sign wrong. With the phonons' own scattering they differed by 39%, with no sign wrong, in the 14 that gave a value. Most of the measurements are of films or were read off figures, and three doubtful ones were left out. Other studies of three of our worst misses, which we looked for only afterwards, differ from those used by up to tenfold and lie nearer to ours, so these figures may overstate our errors up to twofold.", "series": ["Crystals in R-3m with 3 Rh, 2 S and 1+1 X in the primitive cell: Hall coefficients"], "with_the_phonons'_scattering": "Its phonons weren't calculated, so its stability is unchecked too.", "Hall_coefficient_at_295_K_for_assumed_scattering_1e-10_m3_C": {"r²SCAN": {"equal_mean_free_paths": {"field along a": 4.18, "field along c": 7.2, "mean": 5.18}, "equal_relaxation_times": {"field along a": 6.34, "field along c": 9.33, "mean": 7.34}}, "PBEsol": {"equal_mean_free_paths": {"field along a": 4.2, "field along c": 6.42, "mean": 4.94}, "equal_relaxation_times": {"field along a": 6.08, "field along c": 9.12, "mean": 7.1}}, "LAK": {"equal_mean_free_paths": {"field along a": 4.47, "field along c": 6.98, "mean": 5.3}, "equal_relaxation_times": {"field along a": 6.59, "field along c": 8.87, "mean": 7.35}}, "HSE06": {"equal_mean_free_paths": {"field along a": 4.56, "field along c": 7.02, "mean": 5.38}, "equal_relaxation_times": {"field along a": 6.15, "field along c": 8.69, "mean": 7.0}}, "r²SCAN with spin–orbit coupling": {"equal_mean_free_paths": {"field along a": 4.18, "field along c": 7.14, "mean": 5.17}, "equal_relaxation_times": {"field along a": 6.39, "field along c": 9.41, "mean": 7.4}}}, "its_mean_for_equal_paths": {"sign": "All 5 methods with a value have it positive, though they share that assumption.", "range_across_methods_1e-10_m3_C": 0.44, "as_percent_of_their_mean_size": 8.5}, "from_that_mean": {"r²SCAN": {"sign": "as of holes", "Hall_density_1e22_per_cm3": 1.2, "Hall_density_per_atom": 0.215, "Hall_mobility_for_each_nm_of_path_cm2_V_s": 2.54}, "PBEsol": {"sign": "as of holes", "Hall_density_1e22_per_cm3": 1.26, "Hall_density_per_atom": 0.225, "Hall_mobility_for_each_nm_of_path_cm2_V_s": 2.48}, "LAK": {"sign": "as of holes", "Hall_density_1e22_per_cm3": 1.18, "Hall_density_per_atom": 0.21, "Hall_mobility_for_each_nm_of_path_cm2_V_s": 2.56}, "HSE06": {"sign": "as of holes", "Hall_density_1e22_per_cm3": 1.16, "Hall_density_per_atom": 0.207, "Hall_mobility_for_each_nm_of_path_cm2_V_s": 2.57}, "r²SCAN with spin–orbit coupling": {"sign": "as of holes", "Hall_density_1e22_per_cm3": 1.21, "Hall_density_per_atom": 0.215, "Hall_mobility_for_each_nm_of_path_cm2_V_s": 2.53}}, "by_band_in_r²SCAN_for_equal_paths": {"about": "The bands near the Fermi level, upwards in energy, but for those with next to no part. Two that a screw axis sticks together on a face of the zone count as one.", "bands": [{"percent_of_the_conductivity": 14.1, "part_of_the_mean_Hall_coefficient_1e-10_m3_C": 1.56}, {"percent_of_the_conductivity": 85.9, "part_of_the_mean_Hall_coefficient_1e-10_m3_C": 3.62}]}, "magnetoresistance": {"about": "The rise of the resistivity in a field, in % and to no finer than 0.001, for equal paths. It depends only on the field times the path. A mean is over fields and currents along x, y and z. These values have no lab check.", "transverse_mean": {"r²SCAN": {"100 T nm": 0.39, "1000 T nm": 16.0}, "PBEsol": {"100 T nm": 0.4, "1000 T nm": 17.0}, "LAK": {"100 T nm": 0.38, "1000 T nm": 16.0}, "HSE06": {"100 T nm": 0.31, "1000 T nm": 14.0}, "r²SCAN with spin–orbit coupling": {"100 T nm": 0.38, "1000 T nm": 16.0}}, "longitudinal_mean": {"r²SCAN": {"100 T nm": 0.24, "1000 T nm": 9.3}, "PBEsol": {"100 T nm": 0.3, "1000 T nm": 11.0}, "LAK": {"100 T nm": 0.23, "1000 T nm": 9.3}, "HSE06": {"100 T nm": 0.2, "1000 T nm": 9.1}, "r²SCAN with spin–orbit coupling": {"100 T nm": 0.23, "1000 T nm": 9.3}}, "in_r²SCAN_at_100_T_nm": {"field along x": {"current along x": 0.27, "current along y": 0.52, "current along z": 0.42}, "field along y": {"current along x": 0.52, "current along y": 0.27, "current along z": 0.42}, "field along z": {"current along x": 0.21, "current along y": 0.21, "current along z": 0.18}}}, "Fermi_surface": {"r²SCAN": {"rho_lambda_1e-16_ohm_m2": {"along a": 20.5, "along c": 20.1, "mean": 20.4}, "mean_speed_1e5_m_s": 3.84, "ballistic_conductance_1e15_S_m2": {"(0001)": 0.355, "(10-10)": 0.359, "(11-20)": 0.358, "(10-11)": 0.376}}, "PBEsol": {"rho_lambda_1e-16_ohm_m2": {"along a": 20.7, "along c": 18.5, "mean": 19.9}, "mean_speed_1e5_m_s": 3.55, "ballistic_conductance_1e15_S_m2": {"(0001)": 0.379, "(10-10)": 0.36, "(11-20)": 0.357, "(10-11)": 0.383}}, "LAK": {"rho_lambda_1e-16_ohm_m2": {"along a": 20.1, "along c": 22.1, "mean": 20.7}, "mean_speed_1e5_m_s": 4.05, "ballistic_conductance_1e15_S_m2": {"(0001)": 0.332, "(10-10)": 0.363, "(11-20)": 0.364, "(10-11)": 0.373}}, "HSE06": {"rho_lambda_1e-16_ohm_m2": {"along a": 20.7, "along c": 21.6, "mean": 21.0}, "mean_speed_1e5_m_s": 5.03, "ballistic_conductance_1e15_S_m2": {"(0001)": 0.335, "(10-10)": 0.355, "(11-20)": 0.356, "(10-11)": 0.366}}, "r²SCAN with spin–orbit coupling": {"rho_lambda_1e-16_ohm_m2": {"along a": 20.6, "along c": 20.1, "mean": 20.4}, "mean_speed_1e5_m_s": 3.79, "ballistic_conductance_1e15_S_m2": {"(0001)": 0.354, "(10-10)": 0.358, "(11-20)": 0.357, "(10-11)": 0.375}}}, "at_0_K": {"Hall_coefficient_1e-10_m3_C": {"r²SCAN": {"equal_mean_free_paths": {"field along a": 3.94, "field along c": 7.24, "mean": 5.04}, "equal_relaxation_times": {"field along a": 6.23, "field along c": 9.32, "mean": 7.26}}}, "largest_change_of_a_component_with_finer_meshes_and_sheets_in_r²SCAN": {"equal_mean_free_paths": {"1e-10_m3_C": 0.007, "percent_of_the_largest_component": 0.1}, "equal_relaxation_times": {"1e-10_m3_C": 0.008, "percent_of_the_largest_component": 0.1}}}, "copper_calculated_likewise": {"Hall_coefficient_at_295_K_1e-10_m3_C": {"with_the_phonons'_scattering": {"r²SCAN": -0.399, "PBEsol": -0.389, "RPBE": -0.477}, "equal_mean_free_paths": {"r²SCAN": -0.357, "PBEsol": -0.358, "LAK": -0.35, "HSE06": -0.375}, "equal_relaxation_times": {"r²SCAN": -0.452, "PBEsol": -0.453, "LAK": -0.444, "HSE06": -0.472}}, "transverse_magnetoresistance_at_100_T_nm_percent": {"r²SCAN": 0.027, "PBEsol": 0.027, "LAK": 0.027, "HSE06": 0.028}}, "structure_in_r²SCAN": {"conventional_cell": {"lengths_A": [5.6347, 5.6347, 13.611], "angles_deg": [90.0, 90.0, 120.0]}, "primitive_vectors_A": [[2.8174, 1.6266, 4.537], [-2.8174, 1.6266, 4.537], [0.0, -3.2532, 4.537]], "fractional_sites": [["Rh", 0.0, 0.0, 0.5], ["Rh", 0.5, 0.0, 0.0], ["Rh", 0.0, 0.5, 0.0], ["In", 0.0, 0.0, 0.0], ["In", 0.5, 0.5, 0.5], ["S", 0.2849, 0.2849, 0.2849], ["S", 0.7151, 0.7151, 0.7151]]}, "run_times": ["r²SCAN relaxation of the crystal, with a search for lower electronic states, in our DFT code (7 atoms): 105 s on 32 vCPUs (AMD EPYC 9755).", "r²SCAN Fermi sheets at 295 K, with their orbits in a magnetic field, in our DFT code (7 atoms): 25 s on 16 vCPUs (AMD EPYC).", "r²SCAN Fermi sheets at 0 K, with their orbits in a magnetic field, in our DFT code, 2 runs (7 atoms): 10 to 40 s each on 16 vCPUs (AMD EPYC).", "PBEsol Fermi sheets at 295 K, with their orbits in a magnetic field, in our DFT code (7 atoms): 24 s on 16 vCPUs (Intel Xeon).", "LAK Fermi sheets at 295 K, with their orbits in a magnetic field, in our DFT code (7 atoms): 39 s on 16 vCPUs (Intel Xeon).", "HSE06 Fermi sheets at 295 K, with their orbits in a magnetic field, in our DFT code (7 atoms): 175 s on 16 vCPUs (Intel Xeon).", "r²SCAN with spin–orbit coupling Fermi sheets at 295 K, with their orbits in a magnetic field, in our DFT code (7 atoms): 78 s on 16 vCPUs (Intel Xeon)."]}